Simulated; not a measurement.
{"material": "amorphous Al₀.₇Ge₀.₃O₁.₆₅ on GaN", "family": "amorphous insulators on GaN and silicon carbide", "design": {"channel": "GaN", "host": "Al", "guest": "Ge", "share": 0.3, "nitrogen": 0}, "what": "one periodic stack of amorphous Al₀.₇Ge₀.₃O₁.₆₅ and GaN(0001), with two interfaces", "formula": "Al32Ga120Ge14H18N120O85", "method": "Quenched from the melt with the learned potential PET-MAD, and partly relaxed in r²SCAN with the channel's inner planes held. The barriers use this stack's line-up, HSE06 edges for the channel, and dielectric-dependent PBE0 edges for the vibrating glass. The channel is two mirrored halves, whose backs are capped with hydrogen and face each other across a gap.", "check_against_measurements": {"summary": "Barriers for holes were compared with 18 photoemission values from three groups, mostly of simple oxides on GaN. A change of insulator within one group's values was 0.63 eV off, against 1.03 eV for predicting no change, but among the metal oxides alone it was hardly better than predicting no change. Barriers for electrons failed the same check (1.6 eV off, no better than no change), and oxynitrides, the interface's own dipole and the other properties are unchecked.", "properties": {"barrier for holes": {"bar": "missed, with an error in a change of 0.63 eV, where 0.5 was allowed and predicting no change gives 1.03", "least_change_taken_as_resolved": "0.65 eV"}}, "failed": {"barrier for electrons": "an error in a change of 1.63 eV, against a bar of 0.50 and 1.60 for predicting no change"}}, "known_limit": "Against 12 measured cases on GaN and SiC, ten of this method's conduction edges were within about 0.8 eV, as often high as low. MgO's was about 3 eV too low, and that of an oxide of Al and Ti 1.5 eV too high. So a change in the barrier for electrons between insulators was no better than predicting none.", "caveats": ["By our own rule, a cell is partly crystallised if its cations' strongest Bragg peak is over half a perfect crystal's. Glassy ones have 0.15 to 0.4 of it, and some lie between.", "The hybrid's gaps of these glasses can miss those of real films by about 2 eV either way. Silica's is 9.9 eV against a measured 8.9 (Afanas'ev and Stesmans, 2000), and MgO's barriers on GaN are 2.3 eV for holes and 0.1 for electrons, against a measured 1.2 and 2.8 (Supardan and colleagues, 2019)."], "against_photoemission": "This very pair wasn't compared. In the check's Al₂O₃ on GaN, the insulator's conduction edge over the channel's valence edge is 0.13 eV above the median of 3 series of measurements (whose values span 0.8 eV), and the barrier for holes is within 0.1 eV of the median of 2 series of measurements (whose values span 0.8 eV). This design may miss by another amount.", "quench_ps": 13.8, "partly_crystallised": false, "strongest_bragg_peak_of_the_cations": 0.236, "barriers_ev": {"electrons": 1.991, "holes": 1.51}, "r2scan_gap_at_one_k_point_ev": 2.132, "largest_force_left_ev_angstrom": 0.06, "structure_from_learned_potential": {"lattice_angstrom": [[9.567, 5.524, 0.0], [-9.567, 5.524, 0.0], [0.0, 0.0, 46.124]], "sites_fractional": [["Ga", 0.0065, 0.5044, 0.6109], ["Ga", 0.168, 0.8344, 0.6081], ["Ga", 0.0078, 0.9974, 0.6085], ["Ga", 0.1642, 0.3352, 0.6021], ["Ga", 0.3345, 0.6705, 0.6073], ["Ga", 0.3285, 0.1672, 0.6102], ["Ga", 0.5072, 0.5076, 0.607], ["Ga", 0.6755, 0.842, 0.6086], ["Ga", 0.4964, 0.0009, 0.6086], ["Ga", 0.6606, 0.3364, 0.6086], ["Ga", 0.8388, 0.6732, 0.6101], ["Ga", 0.8289, 0.1712, 0.6072], ["N", 0.1691, 0.6673, 0.593], ["N", 0.3309, 0.0043, 0.5947], ["N", 0.167, 0.1703, 0.5939], ["N", 0.336, 0.5013, 0.5948], ["N", 0.5057, 0.8369, 0.595], ["N", 0.4953, 0.3354, 0.5945], ["N", 0.672, 0.6737, 0.5948], ["N", 0.8417, 0.0076, 0.5953], ["N", 0.6638, 0.1717, 0.5938], ["N", 0.8338, 0.5017, 0.5971], ["N", 0.9994, 0.8291, 0.5927], ["N", 0.9971, 0.3342, 0.5941], ["Ga", 0.1664, 0.6667, 0.5519], ["Ga", 0.3325, 0.0003, 0.5524], ["Ga", 0.1669, 0.1655, 0.5515], ["Ga", 0.335, 0.5015, 0.5513], ["Ga", 0.5012, 0.8343, 0.5523], ["Ga", 0.4991, 0.3327, 0.5521], ["Ga", 0.6688, 0.6684, 0.5521], ["Ga", 0.8351, 0.0011, 0.5524], ["Ga", 0.6656, 0.1673, 0.5519], ["Ga", 0.8339, 0.5008, 0.5534], ["Ga", 0.9998, 0.832, 0.5516], ["Ga", 0.9981, 0.3338, 0.5514], ["N", 0.0, 0.5, 0.5381], ["N", 0.1667, 0.8333, 0.5381], ["N", 0.0, 0.0, 0.5381], ["N", 0.1667, 0.3333, 0.5381], ["N", 0.3333, 0.6667, 0.5381], ["N", 0.3333, 0.1667, 0.5381], ["N", 0.5, 0.5, 0.5381], ["N", 0.6667, 0.8333, 0.5381], ["N", 0.5, 0.0, 0.5381], ["N", 0.6667, 0.3333, 0.5381], ["N", 0.8333, 0.6667, 0.5381], ["N", 0.8333, 0.1667, 0.5381], ["Ga", 0.0, 0.5, 0.4957], ["Ga", 0.1667, 0.8333, 0.4957], ["Ga", 0.0, 0.0, 0.4957], ["Ga", 0.1667, 0.3333, 0.4957], ["Ga", 0.3333, 0.6667, 0.4957], ["Ga", 0.3333, 0.1667, 0.4957], ["Ga", 0.5, 0.5, 0.4957], ["Ga", 0.6667, 0.8333, 0.4957], ["Ga", 0.5, 0.0, 0.4957], ["Ga", 0.6667, 0.3333, 0.4957], ["Ga", 0.8333, 0.6667, 0.4957], ["Ga", 0.8333, 0.1667, 0.4957], ["N", 0.1667, 0.6667, 0.4818], ["N", 0.3333, 1.0, 0.4818], ["N", 0.1667, 0.1667, 0.4818], ["N", 0.3333, 0.5, 0.4818], ["N", 0.5, 0.8333, 0.4818], ["N", 0.5, 0.3333, 0.4818], ["N", 0.6667, 0.6667, 0.4818], ["N", 0.8333, 1.0, 0.4818], ["N", 0.6667, 0.1667, 0.4818], ["N", 0.8333, 0.5, 0.4818], ["N", 0.0, 0.8333, 0.4818], ["N", 1.0, 0.3333, 0.4818], ["Ga", 0.1667, 0.6667, 0.4394], ["Ga", 0.3333, 1.0, 0.4394], ["Ga", 0.1667, 0.1667, 0.4394], ["Ga", 0.3333, 0.5, 0.4394], ["Ga", 0.5, 0.8333, 0.4394], ["Ga", 0.5, 0.3333, 0.4394], ["Ga", 0.6667, 0.6667, 0.4394], ["Ga", 0.8333, 1.0, 0.4394], ["Ga", 0.6667, 0.1667, 0.4394], ["Ga", 0.8333, 0.5, 0.4394], ["Ga", 0.0, 0.8333, 0.4394], ["Ga", 1.0, 0.3333, 0.4394], ["N", 0.0, 0.5, 0.4255], ["N", 0.1667, 0.8333, 0.4255], ["N", 0.0, 0.0, 0.4255], ["N", 0.1667, 0.3333, 0.4255], ["N", 0.3333, 0.6667, 0.4255], ["N", 0.3333, 0.1667, 0.4255], ["N", 0.5, 0.5, 0.4255], ["N", 0.6667, 0.8333, 0.4255], ["N", 0.5, 0.0, 0.4255], ["N", 0.6667, 0.3333, 0.4255], ["N", 0.8333, 0.6667, 0.4255], ["N", 0.8333, 0.1667, 0.4255], ["Ga", 0.0, 0.5, 0.3831], ["Ga", 0.1667, 0.8333, 0.3831], ["Ga", 0.0, 0.0, 0.3831], ["Ga", 0.1667, 0.3333, 0.3831], ["Ga", 0.3333, 0.6667, 0.3831], ["Ga", 0.3333, 0.1667, 0.3831], ["Ga", 0.5, 0.5, 0.3831], ["Ga", 0.6667, 0.8333, 0.3831], ["Ga", 0.5, 0.0, 0.3831], ["Ga", 0.6667, 0.3333, 0.3831], ["Ga", 0.8333, 0.6667, 0.3831], ["Ga", 0.8333, 0.1667, 0.3831], ["N", 0.1667, 0.6667, 0.3692], ["N", 0.3333, 1.0, 0.3692], ["N", 0.1667, 0.1667, 0.3692], ["N", 0.3333, 0.5, 0.3692], ["N", 0.5, 0.8333, 0.3692], ["N", 0.5, 0.3333, 0.3692], ["N", 0.6667, 0.6667, 0.3692], ["N", 0.8333, 1.0, 0.3692], ["N", 0.6667, 0.1667, 0.3692], ["N", 0.8333, 0.5, 0.3692], ["N", 0.0, 0.8333, 0.3692], ["N", 1.0, 0.3333, 0.3692], ["H", 0.3333, 1.0, 0.3471], ["H", 0.1667, 0.1667, 0.3471], ["H", 0.3333, 0.5, 0.3471], ["H", 0.5, 0.8333, 0.3471], ["H", 0.6667, 0.6667, 0.3471], ["H", 0.6667, 0.1667, 0.3471], ["H", 0.8333, 0.5, 0.3471], ["H", 0.0, 0.8333, 0.3471], ["H", 1.0, 0.3333, 0.3471], ["Ga", 0.0024, 0.5024, 0.9956], ["Ga", 0.1666, 0.8364, 0.0011], ["Ga", 0.0051, 0.9929, 0.0014], ["Ga", 0.1439, 0.3154, 0.9993], ["Ga", 0.3403, 0.672, 0.9991], ["Ga", 0.3382, 0.1741, 0.9995], ["Ga", 0.4966, 0.501, 0.0025], ["Ga", 0.6769, 0.8442, 0.9997], ["Ga", 0.5004, 0.0033, 0.0015], ["Ga", 0.6669, 0.3358, 0.0004], ["Ga", 0.8443, 0.6672, 0.9969], ["Ga", 0.8325, 0.1746, 0.9995], ["N", 0.1706, 0.6689, 0.0116], ["N", 0.3349, 0.005, 0.014], ["N", 0.1698, 0.1652, 0.0137], ["N", 0.3222, 0.4949, 0.0122], ["N", 0.5052, 0.8377, 0.0139], ["N", 0.5009, 0.3371, 0.0149], ["N", 0.6717, 0.6708, 0.0112], ["N", 0.8409, 0.0089, 0.014], ["N", 0.6645, 0.1677, 0.0146], ["N", 0.836, 0.4981, 0.0131], ["N", 0.0006, 0.8284, 0.0161], ["N", 0.9954, 0.3382, 0.0147], ["Ga", 0.1662, 0.6658, 0.0551], ["Ga", 0.3333, 0.0008, 0.0563], ["Ga", 0.1674, 0.1667, 0.0562], ["Ga", 0.3305, 0.4989, 0.0556], ["Ga", 0.5009, 0.8339, 0.0563], ["Ga", 0.5002, 0.333, 0.0568], ["Ga", 0.6692, 0.6681, 0.0553], ["Ga", 0.8347, 0.002, 0.0561], ["Ga", 0.6671, 0.1671, 0.0565], ["Ga", 0.8347, 0.5, 0.0553], ["Ga", 0.9996, 0.8322, 0.0571], ["Ga", 0.9991, 0.3345, 0.0561], ["N", 0.0, 0.5, 0.0702], ["N", 0.1667, 0.8333, 0.0702], ["N", 0.0, 0.0, 0.0702], ["N", 0.1667, 0.3333, 0.0702], ["N", 0.3333, 0.6667, 0.0702], ["N", 0.3333, 0.1667, 0.0702], ["N", 0.5, 0.5, 0.0702], ["N", 0.6667, 0.8333, 0.0702], ["N", 0.5, 0.0, 0.0702], ["N", 0.6667, 0.3333, 0.0702], ["N", 0.8333, 0.6667, 0.0702], ["N", 0.8333, 0.1667, 0.0702], ["Ga", 0.0, 0.5, 0.1126], ["Ga", 0.1667, 0.8333, 0.1126], ["Ga", 0.0, 0.0, 0.1126], ["Ga", 0.1667, 0.3333, 0.1126], ["Ga", 0.3333, 0.6667, 0.1126], ["Ga", 0.3333, 0.1667, 0.1126], ["Ga", 0.5, 0.5, 0.1126], ["Ga", 0.6667, 0.8333, 0.1126], ["Ga", 0.5, 0.0, 0.1126], ["Ga", 0.6667, 0.3333, 0.1126], ["Ga", 0.8333, 0.6667, 0.1126], ["Ga", 0.8333, 0.1667, 0.1126], ["N", 0.1667, 0.6667, 0.1265], ["N", 0.3333, 1.0, 0.1265], ["N", 0.1667, 0.1667, 0.1265], ["N", 0.3333, 0.5, 0.1265], ["N", 0.5, 0.8333, 0.1265], ["N", 0.5, 0.3333, 0.1265], ["N", 0.6667, 0.6667, 0.1265], ["N", 0.8333, 1.0, 0.1265], ["N", 0.6667, 0.1667, 0.1265], ["N", 0.8333, 0.5, 0.1265], ["N", 0.0, 0.8333, 0.1265], ["N", 1.0, 0.3333, 0.1265], ["Ga", 0.1667, 0.6667, 0.1689], ["Ga", 0.3333, 1.0, 0.1689], ["Ga", 0.1667, 0.1667, 0.1689], ["Ga", 0.3333, 0.5, 0.1689], ["Ga", 0.5, 0.8333, 0.1689], ["Ga", 0.5, 0.3333, 0.1689], ["Ga", 0.6667, 0.6667, 0.1689], ["Ga", 0.8333, 1.0, 0.1689], ["Ga", 0.6667, 0.1667, 0.1689], ["Ga", 0.8333, 0.5, 0.1689], ["Ga", 0.0, 0.8333, 0.1689], ["Ga", 1.0, 0.3333, 0.1689], ["N", 0.0, 0.5, 0.1828], ["N", 0.1667, 0.8333, 0.1828], ["N", 0.0, 0.0, 0.1828], ["N", 0.1667, 0.3333, 0.1828], ["N", 0.3333, 0.6667, 0.1828], ["N", 0.3333, 0.1667, 0.1828], ["N", 0.5, 0.5, 0.1828], ["N", 0.6667, 0.8333, 0.1828], ["N", 0.5, 0.0, 0.1828], ["N", 0.6667, 0.3333, 0.1828], ["N", 0.8333, 0.6667, 0.1828], ["N", 0.8333, 0.1667, 0.1828], ["Ga", 0.0, 0.5, 0.2252], ["Ga", 0.1667, 0.8333, 0.2252], ["Ga", 0.0, 0.0, 0.2252], ["Ga", 0.1667, 0.3333, 0.2252], ["Ga", 0.3333, 0.6667, 0.2252], ["Ga", 0.3333, 0.1667, 0.2252], ["Ga", 0.5, 0.5, 0.2252], ["Ga", 0.6667, 0.8333, 0.2252], ["Ga", 0.5, 0.0, 0.2252], ["Ga", 0.6667, 0.3333, 0.2252], ["Ga", 0.8333, 0.6667, 0.2252], ["Ga", 0.8333, 0.1667, 0.2252], ["N", 0.1667, 0.6667, 0.2391], ["N", 0.3333, 1.0, 0.2391], ["N", 0.1667, 0.1667, 0.2391], ["N", 0.3333, 0.5, 0.2391], ["N", 0.5, 0.8333, 0.2391], ["N", 0.5, 0.3333, 0.2391], ["N", 0.6667, 0.6667, 0.2391], ["N", 0.8333, 1.0, 0.2391], ["N", 0.6667, 0.1667, 0.2391], ["N", 0.8333, 0.5, 0.2391], ["N", 0.0, 0.8333, 0.2391], ["N", 1.0, 0.3333, 0.2391], ["H", 0.3333, 1.0, 0.2612], ["H", 0.1667, 0.1667, 0.2612], ["H", 0.3333, 0.5, 0.2612], ["H", 0.5, 0.8333, 0.2612], ["H", 0.6667, 0.6667, 0.2612], ["H", 0.6667, 0.1667, 0.2612], ["H", 0.8333, 0.5, 0.2612], ["H", 0.0, 0.8333, 0.2612], ["H", 1.0, 0.3333, 0.2612], ["Al", 0.648, 0.0802, 0.8439], ["O", 0.7218, 0.6093, 0.7004], ["Al", 0.6462, 0.2381, 0.7825], ["O", 0.4901, 0.0119, 0.9596], ["Al", 0.7223, 0.5379, 0.7329], ["O", 0.9711, 0.3796, 0.9074], ["O", 0.1823, 0.8722, 0.9617], ["O", 0.5571, 0.5314, 0.6481], ["O", 0.5655, 0.1071, 0.7553], ["O", 0.1339, 0.8424, 0.7451], ["O", 0.0489, 0.6764, 0.6915], ["Al", 0.5279, 0.2108, 0.7245], ["O", 0.6472, 0.5857, 0.7619], ["Al", 0.6249, 0.728, 0.7714], ["O", 0.7928, 0.4124, 0.8678], ["O", 0.857, 0.713, 0.6504], ["O", 0.3444, 0.0646, 0.7315], ["Ge", 0.8918, 0.8321, 0.8778], ["Al", 0.9323, 0.3644, 0.8685], ["O", 0.4165, 0.7074, 0.9603], ["O", 0.7124, 0.913, 0.9608], ["Al", 0.9148, 0.8224, 0.8107], ["O", 0.2474, 0.4497, 0.7375], ["O", 0.3562, 0.1795, 0.9577], ["Ge", 0.5793, 0.6095, 0.8913], ["O", 0.5163, 0.2646, 0.7982], ["Al", 0.3069, 0.6367, 0.7363], ["O", 0.6334, 0.0185, 0.9165], ["O", 0.1013, 0.5229, 0.8621], ["O", 0.1102, 0.9313, 0.8086], ["O", 0.7324, 0.8628, 0.6486], ["O", 0.3281, 0.685, 0.8269], ["O", 0.9447, 0.7239, 0.7843], ["O", 0.4775, 0.322, 0.7034], ["O", 0.7951, 0.2081, 0.9595], ["O", 0.5771, 0.2591, 0.913], ["O", 0.2684, 0.6312, 0.6974], ["O", 0.0988, 0.9765, 0.6403], ["O", 0.1801, 0.4404, 0.7981], ["Al", 0.392, 0.611, 0.6774], ["O", 0.3211, 0.9901, 0.9103], ["O", 0.6269, 0.3593, 0.7485], ["O", 0.1946, 0.179, 0.7075], ["O", 0.7405, 0.6242, 0.8854], ["Al", 0.9607, 0.2869, 0.9405], ["O", 0.368, 0.7737, 0.8885], ["O", 0.799, 0.1657, 0.8676], ["O", 0.0099, 0.9923, 0.7489], ["O", 0.3198, 0.2219, 0.6498], ["Ge", 0.6108, 0.2888, 0.8759], ["O", 0.7852, 0.8455, 0.7933], ["O", 0.7734, 0.151, 0.647], ["O", 0.8383, 0.3564, 0.7778], ["Al", 0.1646, 0.6377, 0.6664], ["O", 0.0111, 0.9826, 0.8552], ["O", 0.8678, 0.7288, 0.8437], ["O", 0.4391, 0.4428, 0.804], ["O", 0.4777, 0.4521, 0.9122], ["Al", 0.8928, 0.5394, 0.7873], ["O", 0.999, 0.1255, 0.6601], ["O", 0.6165, 0.1753, 0.699], ["Ge", 0.0526, 0.6712, 0.729], ["O", 0.6996, 0.1476, 0.8085], ["Ge", 0.4778, 0.3601, 0.6665], ["Al", 0.756, 0.54, 0.8487], ["Al", 0.4398, 0.312, 0.8272], ["Al", 0.6183, 0.1584, 0.6631], ["O", 0.4939, 0.6251, 0.8616], ["O", 0.2462, 0.4924, 0.9229], ["O", 0.1188, 0.6995, 0.9161], ["Al", 0.0272, 0.7758, 0.9385], ["Ge", 0.438, 0.7509, 0.8567], ["O", 0.8864, 0.5621, 0.7436], ["Ge", 0.399, 0.9579, 0.7512], ["Ge", 0.4075, 0.557, 0.9382], ["O", 0.463, 0.4657, 0.9628], ["O", 0.6063, 0.3099, 0.6488], ["O", 0.904, 0.6495, 0.9614], ["Ge", 0.8855, 0.2499, 0.7988], ["O", 0.4368, 0.8427, 0.7304], ["O", 0.4871, 0.0109, 0.647], ["O", 0.5637, 0.4009, 0.8561], ["Al", 0.3299, 0.013, 0.9461], ["Al", 0.5584, 0.863, 0.9389], ["O", 0.046, 0.4677, 0.9583], ["O", 0.0278, 0.2089, 0.9666], ["Al", 0.6976, 0.6903, 0.6707], ["Al", 0.902, 0.0272, 0.9505], ["Al", 0.1394, 0.0973, 0.6711], ["O", 0.3733, 0.3431, 0.7551], ["O", 0.964, 0.3469, 0.8292], ["Al", 0.5025, 0.3408, 0.9407], ["O", 0.0726, 0.6242, 0.8043], ["O", 0.0404, 0.4879, 0.648], ["Al", 0.8656, 0.9805, 0.7641], ["O", 0.6953, 0.8713, 0.7469], ["O", 0.4381, 0.6455, 0.7655], ["Ge", 0.1751, 0.003, 0.8453], ["O", 0.9769, 0.9356, 0.9631], ["O", 0.5536, 0.7065, 0.9202], ["O", 0.2044, 0.8733, 0.8576], ["O", 0.9203, 0.1438, 0.7788], ["Al", 0.1452, 0.0057, 0.7283], ["O", 0.5377, 0.1394, 0.8558], ["O", 0.2915, 0.1771, 0.8417], ["O", 0.1559, 0.7769, 0.646], ["Al", 0.1135, 0.5404, 0.9219], ["Al", 0.7783, 0.0408, 0.8941], ["Ge", 0.1351, 0.8028, 0.7872], ["Al", 0.6061, 0.872, 0.7154], ["Al", 0.6363, 0.1672, 0.9408], ["O", 0.3578, 0.4376, 0.6839], ["Al", 0.3217, 0.4617, 0.7777], ["O", 0.6294, 0.3164, 0.9613], ["O", 0.9909, 0.844, 0.9075], ["O", 0.3213, 0.8906, 0.7849], ["Ge", 0.8206, 0.0379, 0.6658], ["Ge", 0.1549, 0.5384, 0.8253], ["O", 0.5832, 0.9049, 0.8457], ["Al", 0.0348, 0.8075, 0.6657], ["O", 0.766, 0.8803, 0.8854], ["O", 0.3295, 0.6527, 0.6464], ["O", 0.0852, 0.9383, 0.6924], ["O", 0.5607, 0.7272, 0.6908], ["Al", 0.5337, 0.4083, 0.7757], ["O", 0.9153, 0.1211, 0.9192], ["O", 0.7569, 0.498, 0.8118], ["O", 0.1558, 0.628, 0.7496], ["Al", 0.248, 0.8346, 0.8917], ["O", 0.7471, 0.013, 0.699], ["Ge", 0.3123, 0.3498, 0.7194]]}, "structure_after_r2scan": {"lattice_angstrom": [[9.567, 5.524, 0.0], [-9.567, 5.524, 0.0], [0.0, 0.0, 46.124]], "sites_fractional": [["Ga", 0.0067, 0.5023, 0.6108], ["Ga", 0.1679, 0.8327, 0.6086], ["Ga", 0.0083, 0.9955, 0.609], ["Ga", 0.1637, 0.3337, 0.6029], ["Ga", 0.3348, 0.6685, 0.6076], ["Ga", 0.3284, 0.1659, 0.6103], ["Ga", 0.5068, 0.5052, 0.6072], ["Ga", 0.6752, 0.8396, 0.6089], ["Ga", 0.496, 0.9987, 0.6091], ["Ga", 0.6601, 0.3337, 0.6092], ["Ga", 0.8386, 0.6711, 0.6102], ["Ga", 0.8287, 0.1689, 0.6078], ["N", 0.1697, 0.6662, 0.5932], ["N", 0.3309, 0.0028, 0.595], ["N", 0.1667, 0.1686, 0.5942], ["N", 0.3359, 0.4993, 0.5948], ["N", 0.5058, 0.8353, 0.5951], ["N", 0.4958, 0.3338, 0.5947], ["N", 0.6718, 0.6716, 0.5949], ["N", 0.8417, 0.0057, 0.5956], ["N", 0.6638, 0.1698, 0.5942], ["N", 0.8332, 0.4995, 0.5973], ["N", 0.9994, 0.8274, 0.5928], ["N", 0.9966, 0.3318, 0.5942], ["Ga", 0.1665, 0.6667, 0.552], ["Ga", 0.3325, 0.0, 0.5526], ["Ga", 0.1668, 0.1655, 0.5517], ["Ga", 0.3347, 0.5011, 0.5515], ["Ga", 0.5012, 0.8342, 0.5525], ["Ga", 0.4992, 0.3326, 0.5523], ["Ga", 0.6687, 0.6682, 0.5522], ["Ga", 0.8351, 0.0009, 0.5526], ["Ga", 0.6656, 0.1672, 0.5522], ["Ga", 0.8337, 0.5004, 0.5535], ["Ga", 0.9999, 0.8318, 0.5518], ["Ga", 0.9981, 0.3335, 0.5516], ["N", 0.0, 0.5, 0.5381], ["N", 0.1667, 0.8333, 0.5381], ["N", 0.0, 0.0, 0.5381], ["N", 0.1667, 0.3333, 0.5381], ["N", 0.3333, 0.6667, 0.5381], ["N", 0.3333, 0.1667, 0.5381], ["N", 0.5, 0.5, 0.5381], ["N", 0.6667, 0.8333, 0.5381], ["N", 0.5, 0.0, 0.5381], ["N", 0.6667, 0.3333, 0.5381], ["N", 0.8333, 0.6667, 0.5381], ["N", 0.8333, 0.1667, 0.5381], ["Ga", 0.0, 0.5, 0.4957], ["Ga", 0.1667, 0.8333, 0.4957], ["Ga", 0.0, 0.0, 0.4957], ["Ga", 0.1667, 0.3333, 0.4957], ["Ga", 0.3333, 0.6667, 0.4957], ["Ga", 0.3333, 0.1667, 0.4957], ["Ga", 0.5, 0.5, 0.4957], ["Ga", 0.6667, 0.8333, 0.4957], ["Ga", 0.5, 0.0, 0.4957], ["Ga", 0.6667, 0.3333, 0.4957], ["Ga", 0.8333, 0.6667, 0.4957], ["Ga", 0.8333, 0.1667, 0.4957], ["N", 0.1667, 0.6667, 0.4818], ["N", 0.3333, 1.0, 0.4818], ["N", 0.1667, 0.1667, 0.4818], ["N", 0.3333, 0.5, 0.4818], ["N", 0.5, 0.8333, 0.4818], ["N", 0.5, 0.3333, 0.4818], ["N", 0.6667, 0.6667, 0.4818], ["N", 0.8333, 1.0, 0.4818], ["N", 0.6667, 0.1667, 0.4818], ["N", 0.8333, 0.5, 0.4818], ["N", 0.0, 0.8333, 0.4818], ["N", 1.0, 0.3333, 0.4818], ["Ga", 0.1667, 0.6667, 0.4394], ["Ga", 0.3333, 1.0, 0.4394], ["Ga", 0.1667, 0.1667, 0.4394], ["Ga", 0.3333, 0.5, 0.4394], ["Ga", 0.5, 0.8333, 0.4394], ["Ga", 0.5, 0.3333, 0.4394], ["Ga", 0.6667, 0.6667, 0.4394], ["Ga", 0.8333, 1.0, 0.4394], ["Ga", 0.6667, 0.1667, 0.4394], ["Ga", 0.8333, 0.5, 0.4394], ["Ga", 0.0, 0.8333, 0.4394], ["Ga", 1.0, 0.3333, 0.4394], ["N", 0.0, 0.5, 0.4255], ["N", 0.1667, 0.8333, 0.4255], ["N", 0.0, 0.0, 0.4255], ["N", 0.1667, 0.3333, 0.4255], ["N", 0.3333, 0.6667, 0.4255], ["N", 0.3333, 0.1667, 0.4255], ["N", 0.5, 0.5, 0.4255], ["N", 0.6667, 0.8333, 0.4255], ["N", 0.5, 0.0, 0.4255], ["N", 0.6667, 0.3333, 0.4255], ["N", 0.8333, 0.6667, 0.4255], ["N", 0.8333, 0.1667, 0.4255], ["Ga", 0.0, 0.5, 0.3831], ["Ga", 0.1667, 0.8333, 0.3831], ["Ga", 0.0, 0.0, 0.3831], ["Ga", 0.1667, 0.3333, 0.3831], ["Ga", 0.3333, 0.6667, 0.3831], ["Ga", 0.3333, 0.1667, 0.3831], ["Ga", 0.5, 0.5, 0.3831], ["Ga", 0.6667, 0.8333, 0.3831], ["Ga", 0.5, 0.0, 0.3831], ["Ga", 0.6667, 0.3333, 0.3831], ["Ga", 0.8333, 0.6667, 0.3831], ["Ga", 0.8333, 0.1667, 0.3831], ["N", 0.1667, 0.6667, 0.3692], ["N", 0.3333, 1.0, 0.3692], ["N", 0.1667, 0.1667, 0.3692], ["N", 0.3333, 0.5, 0.3692], ["N", 0.5, 0.8333, 0.3692], ["N", 0.5, 0.3333, 0.3692], ["N", 0.6667, 0.6667, 0.3692], ["N", 0.8333, 1.0, 0.3692], ["N", 0.6667, 0.1667, 0.3692], ["N", 0.8333, 0.5, 0.3692], ["N", 0.0, 0.8333, 0.3692], ["N", 1.0, 0.3333, 0.3692], ["H", 0.3333, 1.0, 0.3471], ["H", 0.1667, 0.1667, 0.3471], ["H", 0.3333, 0.5, 0.3471], ["H", 0.5, 0.8333, 0.3471], ["H", 0.6667, 0.6667, 0.3471], ["H", 0.6667, 0.1667, 0.3471], ["H", 0.8333, 0.5, 0.3471], ["H", 0.0, 0.8333, 0.3471], ["H", 1.0, 0.3333, 0.3471], ["Ga", 0.001, 0.4987, 0.996], ["Ga", 0.1643, 0.8334, 0.0011], ["Ga", 0.0039, 0.9907, 0.0012], ["Ga", 0.1422, 0.3129, 0.9992], ["Ga", 0.3397, 0.6702, 0.9992], ["Ga", 0.3363, 0.1712, 0.9995], ["Ga", 0.495, 0.4982, 0.0024], ["Ga", 0.675, 0.841, 0.9998], ["Ga", 0.4982, 0.002, 0.0015], ["Ga", 0.6653, 0.3338, 0.0002], ["Ga", 0.8413, 0.6645, 0.9968], ["Ga", 0.8308, 0.1718, 0.9995], ["N", 0.1695, 0.6665, 0.0116], ["N", 0.3323, 0.0024, 0.0142], ["N", 0.1681, 0.1633, 0.0137], ["N", 0.3211, 0.493, 0.0122], ["N", 0.5044, 0.8367, 0.0138], ["N", 0.4993, 0.3346, 0.0149], ["N", 0.6694, 0.668, 0.0115], ["N", 0.8393, 0.0063, 0.0139], ["N", 0.6633, 0.1662, 0.0146], ["N", 0.835, 0.4964, 0.0129], ["N", 0.9985, 0.826, 0.016], ["N", 0.994, 0.3352, 0.0148], ["Ga", 0.1661, 0.6655, 0.0551], ["Ga", 0.333, 0.0006, 0.0564], ["Ga", 0.1672, 0.1665, 0.0561], ["Ga", 0.3302, 0.4985, 0.0556], ["Ga", 0.5008, 0.834, 0.0562], ["Ga", 0.5, 0.3327, 0.0567], ["Ga", 0.6688, 0.6677, 0.0553], ["Ga", 0.8345, 0.0018, 0.056], ["Ga", 0.6668, 0.167, 0.0564], ["Ga", 0.8344, 0.4998, 0.0552], ["Ga", 0.9993, 0.8319, 0.057], ["Ga", 0.9989, 0.3341, 0.0562], ["N", 0.0, 0.5, 0.0702], ["N", 0.1667, 0.8333, 0.0702], ["N", 0.0, 0.0, 0.0702], ["N", 0.1667, 0.3333, 0.0702], ["N", 0.3333, 0.6667, 0.0702], ["N", 0.3333, 0.1667, 0.0702], ["N", 0.5, 0.5, 0.0702], ["N", 0.6667, 0.8333, 0.0702], ["N", 0.5, 0.0, 0.0702], ["N", 0.6667, 0.3333, 0.0702], ["N", 0.8333, 0.6667, 0.0702], ["N", 0.8333, 0.1667, 0.0702], ["Ga", 0.0, 0.5, 0.1126], ["Ga", 0.1667, 0.8333, 0.1126], ["Ga", 0.0, 0.0, 0.1126], ["Ga", 0.1667, 0.3333, 0.1126], ["Ga", 0.3333, 0.6667, 0.1126], ["Ga", 0.3333, 0.1667, 0.1126], ["Ga", 0.5, 0.5, 0.1126], ["Ga", 0.6667, 0.8333, 0.1126], ["Ga", 0.5, 0.0, 0.1126], ["Ga", 0.6667, 0.3333, 0.1126], ["Ga", 0.8333, 0.6667, 0.1126], ["Ga", 0.8333, 0.1667, 0.1126], ["N", 0.1667, 0.6667, 0.1265], ["N", 0.3333, 1.0, 0.1265], ["N", 0.1667, 0.1667, 0.1265], ["N", 0.3333, 0.5, 0.1265], ["N", 0.5, 0.8333, 0.1265], ["N", 0.5, 0.3333, 0.1265], ["N", 0.6667, 0.6667, 0.1265], ["N", 0.8333, 1.0, 0.1265], ["N", 0.6667, 0.1667, 0.1265], ["N", 0.8333, 0.5, 0.1265], ["N", 0.0, 0.8333, 0.1265], ["N", 1.0, 0.3333, 0.1265], ["Ga", 0.1667, 0.6667, 0.1689], ["Ga", 0.3333, 1.0, 0.1689], ["Ga", 0.1667, 0.1667, 0.1689], ["Ga", 0.3333, 0.5, 0.1689], ["Ga", 0.5, 0.8333, 0.1689], ["Ga", 0.5, 0.3333, 0.1689], ["Ga", 0.6667, 0.6667, 0.1689], ["Ga", 0.8333, 1.0, 0.1689], ["Ga", 0.6667, 0.1667, 0.1689], ["Ga", 0.8333, 0.5, 0.1689], ["Ga", 0.0, 0.8333, 0.1689], ["Ga", 1.0, 0.3333, 0.1689], ["N", 0.0, 0.5, 0.1828], ["N", 0.1667, 0.8333, 0.1828], ["N", 0.0, 0.0, 0.1828], ["N", 0.1667, 0.3333, 0.1828], ["N", 0.3333, 0.6667, 0.1828], ["N", 0.3333, 0.1667, 0.1828], ["N", 0.5, 0.5, 0.1828], ["N", 0.6667, 0.8333, 0.1828], ["N", 0.5, 0.0, 0.1828], ["N", 0.6667, 0.3333, 0.1828], ["N", 0.8333, 0.6667, 0.1828], ["N", 0.8333, 0.1667, 0.1828], ["Ga", 0.0, 0.5, 0.2252], ["Ga", 0.1667, 0.8333, 0.2252], ["Ga", 0.0, 0.0, 0.2252], ["Ga", 0.1667, 0.3333, 0.2252], ["Ga", 0.3333, 0.6667, 0.2252], ["Ga", 0.3333, 0.1667, 0.2252], ["Ga", 0.5, 0.5, 0.2252], ["Ga", 0.6667, 0.8333, 0.2252], ["Ga", 0.5, 0.0, 0.2252], ["Ga", 0.6667, 0.3333, 0.2252], ["Ga", 0.8333, 0.6667, 0.2252], ["Ga", 0.8333, 0.1667, 0.2252], ["N", 0.1667, 0.6667, 0.2391], ["N", 0.3333, 1.0, 0.2391], ["N", 0.1667, 0.1667, 0.2391], ["N", 0.3333, 0.5, 0.2391], ["N", 0.5, 0.8333, 0.2391], ["N", 0.5, 0.3333, 0.2391], ["N", 0.6667, 0.6667, 0.2391], ["N", 0.8333, 1.0, 0.2391], ["N", 0.6667, 0.1667, 0.2391], ["N", 0.8333, 0.5, 0.2391], ["N", 0.0, 0.8333, 0.2391], ["N", 1.0, 0.3333, 0.2391], ["H", 0.3333, 1.0, 0.2612], ["H", 0.1667, 0.1667, 0.2612], ["H", 0.3333, 0.5, 0.2612], ["H", 0.5, 0.8333, 0.2612], ["H", 0.6667, 0.6667, 0.2612], ["H", 0.6667, 0.1667, 0.2612], ["H", 0.8333, 0.5, 0.2612], ["H", 0.0, 0.8333, 0.2612], ["H", 1.0, 0.3333, 0.2612], ["Al", 0.6381, 0.0643, 0.844], ["O", 0.7171, 0.5981, 0.7004], ["Al", 0.6383, 0.2294, 0.7833], ["O", 0.4825, 0.0115, 0.9603], ["Al", 0.7144, 0.526, 0.7331], ["O", 0.9619, 0.3711, 0.9073], ["O", 0.1761, 0.8633, 0.9616], ["O", 0.5564, 0.5266, 0.6483], ["O", 0.5588, 0.0967, 0.7561], ["O", 0.1209, 0.8285, 0.7453], ["O", 0.0455, 0.6673, 0.6913], ["Al", 0.5232, 0.1996, 0.7252], ["O", 0.6398, 0.5746, 0.7619], ["Al", 0.6206, 0.718, 0.7719], ["O", 0.78, 0.3951, 0.8669], ["O", 0.8564, 0.7073, 0.6506], ["O", 0.3376, 0.0518, 0.732], ["Ge", 0.8721, 0.8061, 0.8769], ["Al", 0.9236, 0.3522, 0.8682], ["O", 0.416, 0.7008, 0.9603], ["O", 0.7116, 0.9014, 0.9604], ["Al", 0.9127, 0.8183, 0.8132], ["O", 0.2457, 0.4414, 0.7374], ["O", 0.3486, 0.1722, 0.9578], ["Ge", 0.5612, 0.5853, 0.8906], ["O", 0.4986, 0.2442, 0.7984], ["Al", 0.3041, 0.6278, 0.7365], ["O", 0.6268, 0.0046, 0.9171], ["O", 0.0919, 0.5103, 0.862], ["O", 0.112, 0.9222, 0.8072], ["O", 0.7316, 0.8572, 0.6489], ["O", 0.3163, 0.6737, 0.827], ["O", 0.9343, 0.7111, 0.7862], ["O", 0.4751, 0.3129, 0.704], ["O", 0.7874, 0.1986, 0.9595], ["O", 0.5709, 0.2473, 0.9131], ["O", 0.2669, 0.6231, 0.6974], ["O", 0.0984, 0.9707, 0.6407], ["O", 0.1742, 0.4273, 0.7984], ["Al", 0.3915, 0.6044, 0.6776], ["O", 0.3112, 0.9806, 0.9103], ["O", 0.6213, 0.3481, 0.7496], ["O", 0.193, 0.1708, 0.7078], ["O", 0.7259, 0.608, 0.8858], ["Al", 0.9524, 0.2798, 0.9404], ["O", 0.3598, 0.7625, 0.8887], ["O", 0.7887, 0.1529, 0.8679], ["O", 0.0058, 0.9853, 0.7489], ["O", 0.3186, 0.2176, 0.6501], ["Ge", 0.5991, 0.2702, 0.8757], ["O", 0.7799, 0.8339, 0.794], ["O", 0.7726, 0.1465, 0.6476], ["O", 0.8312, 0.343, 0.7777], ["Al", 0.1647, 0.6318, 0.6667], ["O", 0.9864, 0.9475, 0.8493], ["O", 0.8506, 0.7, 0.8431], ["O", 0.4316, 0.4306, 0.8048], ["O", 0.4605, 0.4317, 0.9122], ["Al", 0.8824, 0.5265, 0.7867], ["O", 0.9978, 0.1191, 0.6603], ["O", 0.6125, 0.1657, 0.6997], ["Ge", 0.0461, 0.6593, 0.7288], ["O", 0.6904, 0.137, 0.8091], ["Ge", 0.4762, 0.3553, 0.6673], ["Al", 0.7393, 0.5155, 0.8468], ["Al", 0.4231, 0.2937, 0.8271], ["Al", 0.6165, 0.1529, 0.6638], ["O", 0.4763, 0.606, 0.8616], ["O", 0.2357, 0.4837, 0.9242], ["O", 0.1106, 0.6922, 0.9162], ["Al", 0.0195, 0.7722, 0.9379], ["Ge", 0.4266, 0.7371, 0.8566], ["O", 0.8799, 0.5518, 0.7438], ["Ge", 0.3943, 0.9463, 0.7516], ["Ge", 0.3984, 0.5461, 0.9385], ["O", 0.459, 0.4594, 0.9629], ["O", 0.6041, 0.3043, 0.6494], ["O", 0.8912, 0.649, 0.9605], ["Ge", 0.8758, 0.2363, 0.7989], ["O", 0.4349, 0.8333, 0.7306], ["O", 0.4869, 0.0052, 0.6475], ["O", 0.5503, 0.3817, 0.8559], ["Al", 0.3225, 0.0056, 0.9461], ["Al", 0.5597, 0.8469, 0.9378], ["O", 0.0342, 0.4611, 0.9582], ["O", 0.0216, 0.2051, 0.9668], ["Al", 0.6963, 0.6828, 0.6709], ["Al", 0.9007, 0.0226, 0.9502], ["Al", 0.1383, 0.0905, 0.6714], ["O", 0.3699, 0.334, 0.7558], ["O", 0.9549, 0.3327, 0.8293], ["Al", 0.4946, 0.3301, 0.9407], ["O", 0.0621, 0.6076, 0.8037], ["O", 0.0424, 0.483, 0.6478], ["Al", 0.8606, 0.9676, 0.7649], ["O", 0.6915, 0.8603, 0.7472], ["O", 0.4334, 0.6363, 0.7663], ["Ge", 0.1646, 0.987, 0.8442], ["O", 0.9825, 0.9379, 0.9627], ["O", 0.5457, 0.6893, 0.9196], ["O", 0.1917, 0.8591, 0.858], ["O", 0.9127, 0.1292, 0.78], ["Al", 0.1398, 0.9956, 0.7286], ["O", 0.5243, 0.1184, 0.8566], ["O", 0.2758, 0.1634, 0.8435], ["O", 0.1571, 0.7725, 0.6465], ["Al", 0.103, 0.5324, 0.9218], ["Al", 0.7718, 0.0295, 0.8941], ["Ge", 0.125, 0.7874, 0.7866], ["Al", 0.6046, 0.8645, 0.7158], ["Al", 0.6288, 0.1573, 0.941], ["O", 0.3599, 0.4319, 0.6845], ["Al", 0.3172, 0.4519, 0.778], ["O", 0.624, 0.3109, 0.9613], ["O", 0.9812, 0.8354, 0.906], ["O", 0.3118, 0.8706, 0.7842], ["Ge", 0.8193, 0.032, 0.6662], ["Ge", 0.145, 0.5246, 0.8251], ["O", 0.5741, 0.889, 0.8456], ["Al", 0.034, 0.8007, 0.666], ["O", 0.7597, 0.8704, 0.8851], ["O", 0.3304, 0.6475, 0.6465], ["O", 0.0817, 0.9301, 0.6927], ["O", 0.5599, 0.72, 0.6912], ["Al", 0.53, 0.3982, 0.777], ["O", 0.909, 0.1139, 0.9191], ["O", 0.7357, 0.4716, 0.8096], ["O", 0.1506, 0.6173, 0.7489], ["Al", 0.2411, 0.8252, 0.8919], ["O", 0.7472, 0.0053, 0.6996], ["Ge", 0.3114, 0.3412, 0.7199]]}, "definitions": "The barrier for holes is the channel's valence edge less the insulator's, and that for electrons is the insulator's conduction edge less the channel's. By our own rule, the glass's valence edge passes over one filled level for every 20 anions, which in oxides usually puts it 0.2 to 0.7 eV under the highest, and with nitrogen can put it further. Its conduction edge passes over up to as many empty levels that are spread over fewer than ten atoms.", "run_times": ["r²SCAN and HSE06 on the channel's crystal (4 atoms): 11 s on 16 vCPUs (Intel Xeon).", "melt, quench and vibrations of the glass with PET-MAD, 6 runs (122 atoms): 4,022 to 5,899 s each on 4 vCPUs (AMD EPYC).", "r²SCAN relaxation of the glass in the DFT code, 5 runs (122 atoms): 102 to 635 s each on 16 vCPUs (AMD EPYC, Intel Xeon).", "levels of the glass in the DFT code, once with HSE06 and twice with dielectric-dependent PBE0, 5 runs (122 atoms): 272 to 422 s each on 16 vCPUs (AMD EPYC).", "r²SCAN relaxation of the glass in the DFT code, with no result: 557 s on 16 vCPUs (Intel Xeon).", "melt and quench of the insulator on the channel with PET-MAD, 10 runs (299 atoms): 1,350 to 2,890 s each on 16 vCPUs (AMD EPYC).", "r²SCAN relaxation of the stack in the DFT code, 10 runs (389 atoms): 254 to 959 s each on 16 vCPUs (AMD EPYC, Intel Xeon)."]}